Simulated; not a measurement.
{"formula": "Cs2Hg3Br8", "space_group": "C2/m", "property": "electric field gradients and quadrupole couplings", "method": {"name": "r²SCAN+rVV10", "program": "dft", "known_error": "These runs use's own PAW data, which differ from the ground state's."}, "notes": ["The gradients are for atoms at rest. Vzz is the tensor's principal value of largest size. A coupling is the size of eQVzz/h, for the isotope's tabulated quadrupole moment Q (Stone, IAEA, INDC(NDS)-0833, 2021). A site's number counts its element's sites in the structure's order.", "Spin–orbit coupling is left out, which can move the gradients at and beside Hg. In our tests it moved some heavy elements' by next to nothing, and Bi's in Bi₂Se₃ by over half.", "The remaining notes are on the crystal's structure and ground state.", "The gap of a halide in r²SCAN+rVV10 is typically 25 to 35% too narrow, by our tests."], "caution": "The crystal's structure or ground state is in some doubt; see the notes after the results.", "structure": {"cell": {"a": 16.16, "b": 10.952, "c": 6.028, "beta": 108.43}, "sites": [["Cs", "4i", 0.2672, 0, 0.9946], ["Hg", "2a", 0, 0, 0], ["Hg", "4h", 0, 0.3138, 0.5], ["Br", "4i", 0.1184, 0, 0.3788], ["Br", "4i", 0.4006, 0, 0.6124], ["Br", "8j", 0.1005, 0.2316, 0.8856]], "relaxed_in": "r²SCAN+rVV10", "starting_structure": "a calculated one from the Alexandria database"}, "values": {"sites": {"Cs": {"Vzz_1e21_V_per_m2": 2.0, "asymmetry": 0.3, "isotope": "133Cs", "quadrupole_coupling_size_MHz": 0.166, "highest_NQR_line_MHz": 0.035}, "Hg1": {"Vzz_1e21_V_per_m2": -47.7, "asymmetry": 0.23, "Vzz_axis": "towards a neighbouring Br", "isotope": "201Hg", "quadrupole_coupling_size_MHz": 446, "highest_NQR_line_MHz": 225}, "Hg2": {"Vzz_1e21_V_per_m2": -27.4, "asymmetry": 0.62, "Vzz_axis": "at 21° to its shortest bond (to Br)", "isotope": "201Hg", "quadrupole_coupling_size_MHz": 257, "highest_NQR_line_MHz": 136}, "Br1": {"Vzz_1e21_V_per_m2": 48.0, "asymmetry": 0.06, "isotope": "79Br", "quadrupole_coupling_size_MHz": 358, "highest_NQR_line_MHz": 179}, "Br2": {"Vzz_1e21_V_per_m2": -19.9, "asymmetry": 0.43, "isotope": "79Br", "quadrupole_coupling_size_MHz": 149, "highest_NQR_line_MHz": 76.6}, "Br3": {"Vzz_1e21_V_per_m2": 37.6, "asymmetry": 0.28, "isotope": "79Br", "quadrupole_coupling_size_MHz": 280, "highest_NQR_line_MHz": 142}}}, "ground_state": {"method": "r²SCAN+rVV10", "program": "dft", "energy_above_hull_meV_per_atom": 43, "magnetic_order": "none"}, "notes_on_the_results": {"notes": ["We haven't compared a gradient at Hg1 and Hg2 with measurement, so the known error doesn't cover it.", "The remaining notes are on the crystal's structure and ground state.", "The crystal's relaxation moved far from the starting structure.", "Another structure of this formula, one built by analogy with a form of Cs₂Hg₃I₈, in space group Cm, lies 13 meV per atom below the crystal."]}, "run_times": {"this_property": ["r²SCAN+rVV10 single point with electric field gradients (13 atoms, 75 k-points): 21 s on 4 vCPUs (Intel Xeon)."]}}